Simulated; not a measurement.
{"formula": "Y12Co6Al", "space_group": "Im-3", "property": "relaxed structure and formation energy", "method": {"name": "r²SCAN", "program": "dft", "known_error": "On magnetic metals in our tests, it missed measured formation enthalpies by 0.08 eV per atom and volumes by 2% on average. Its competing phases and elements may have used any of our builds. Put on one zero, their energies agreed within 0.13 meV per atom in nine of ten, but about one magnetic run in fifty ended in another state."}, "notes": ["A learned potential took the relaxation's first steps, and DFT finished it. No distortion of lower symmetry was looked for, except any that an order of spins or orbitals brings, so the crystal may be unstable against one.", "The hull is built from a list of measured and predicted phases of these elements, in the same method. Most of those were relaxed by a learned potential and then loosely by DFT, which in a few left the potential's cell as it was.", "In our tests the cohesive energies of 22 transition metals missed by 0.4 eV per atom on average, and a compound carries its elements' errors in proportion.", "The states at the Fermi level are averaged over about 0.1 eV.", "The formation energy is relative to hcp Y (ferromagnetic in r²SCAN, unlike the real metal; the moments lower that metal by about 40 meV per Y atom), ferromagnetic fcc Co (lower in r²SCAN than its usual form) and fcc Al.", "Our list of phases has no other structure of this formula, so none was compared.", "r²SCAN puts the magnetic metals Cr, Fe and Co too low in energy beside many of their compounds, so one that has been made can seem unstable, most of all where that element is among its competing phases. In our tests, the formation energies of CoSb, Co₂P, Zr₂Co, HfCo₂, FeGe, FeSi and Cr₃Si lay about 0.1 to 0.2 eV per atom above measured ones, but those of Pt's alloys with Cr or Fe (CrPt₃, FePt, FePt₃ and Fe₃Pt) lay about as far below.", "r²SCAN can give a metal moments that are too large, or that the real one lacks, and can choose the wrong order."], "structure": {"cell": {"a": 9.713}, "sites": [["Y", "24g", 0, 0.1905, 0.3006], ["Co", "12e", 0.1116, 0, 0.5], ["Al", "2a", 0, 0, 0]], "relaxed_in": "r²SCAN", "before_relaxation": {"source": "a calculated one from the Alexandria database", "space_group": "Im-3", "cell": {"a": 9.668}, "sites": [["Y", "24g", 0, 0.1931, 0.3008], ["Co", "12e", 0.1126, 0, 0.5], ["Al", "2a", 0, 0, 0]]}}, "values": {"formation_energy_eV_per_atom": -0.114, "energy_above_hull_meV_per_atom": 19, "cohesive_energy_eV_per_atom": 4.4, "band_gap_eV": 0.0, "states_at_fermi_level_per_eV_per_atom": 0.74, "unenhanced_sommerfeld_coefficient_mJ_per_K2_per_mol_of_atoms": 1.73, "density_g_per_cm3": 5.25, "volume_Å3_per_atom": 24.12, "magnetic_order": "ferrimagnetic", "kind_of_order_is_decided_in_this_method": true, "net_moment_μB_per_formula_unit": 1.15, "dimensions_of_bonding": 3, "is_polar": false, "nearest_neighbours_Å": {"Co–Co": 2.17, "Y–Co": 2.73, "Y–Al": 3.46}, "neighbours": {"Y": "4 Co (1 at 2.73, 2 at 2.89 and 1 at 3.52 Å), 1 Al at 3.46 Å and 9 Y (4 at 3.58, 4 at 3.62 and 1 at 3.70 Å)", "Co": "1 Co at 2.17 Å and 8 Y (2 at 2.73, 4 at 2.89 and 2 at 3.52 Å)", "Al": "12 Y at 3.46 Å [icosahedron]"}, "lowest_mixture_of_other_formulas": [{"formula": "Y12Co5Al", "space_group": "Immm", "share_of_atoms": 0.744, "formation_energy_eV_per_atom": -0.127, "structure_is_from": "Alexandria"}, {"formula": "YCo", "space_group": "R-3m", "share_of_atoms": 0.21, "formation_energy_eV_per_atom": -0.116, "structure_is_from": "the Materials Project"}, {"formula": "Y8CoAl3", "space_group": "P6_3mc", "share_of_atoms": 0.045, "formation_energy_eV_per_atom": -0.295, "structure_is_by_analogy": true}], "energy_above_that_mixture_meV_per_atom": 19}, "notes_on_the_results": {"notes": ["The relaxed crystal is itself among the listed phases, one from Alexandria."]}, "run_times": {"relaxation_and_ground_state": ["The learned potential PET-OMat, first guess at the structure, which DFT may not use (19 atoms): 11 s on 4 vCPUs (AMD EPYC).", "r²SCAN single point, 7 runs: from 11 s (19 atoms, 5×5×5 k-mesh, light settings) to 89 s (19 atoms, 5×5×5 k-mesh, spin-polarised, light settings) on 4 vCPUs, summing to 4.2 min.", "r²SCAN single point, 2 runs (38 atoms, 54 k-points, spin-polarised, light settings): 4 to 5 s each on one H100 GPU.", "r²SCAN single point (38 atoms, 108 k-points, spin-polarised): 82 s on 16 vCPUs (AMD EPYC).", "r²SCAN relaxation (19 atoms, 5×5×5 k-mesh, spin-polarised, 6 steps): 24 s on 16 vCPUs (AMD EPYC).", "r²SCAN relaxation (38 atoms, 54 k-points, spin-polarised, 5 steps): 6 s on one H100 GPU.", "r²SCAN single point (19 atoms, 5×5×5 k-mesh, spin-polarised, light settings): 3.0 min on 4 vCPUs (AMD EPYC).", "r²SCAN single point with band energies, 2 runs (19 atoms, 6×6×6 k-mesh, spin-polarised): 17 s (bands at 35 k-points) and 31 s (bands at 45 k-points) on 16 vCPUs (AMD EPYC).", "r²SCAN single point with band energies (19 atoms, 6×6×6 k-mesh, bands at 21 k-points, spin-polarised): 58 s on 4 vCPUs (AMD EPYC).", "Together these used 74 vCPU-minutes and 15 s of an H100."]}}